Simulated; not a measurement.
{"formula": "Zn2In2S5", "space_group": "R3m", "property": "surface energy and band edges", "of": {"face": "(1 0 -1 1)", "terminations": ["half a plane of S, with In at 1.22 Å beneath it as cut", "half a plane of S, with Zn at 0.16 Å and S at 0.48 Å beneath it as cut"]}, "method": {"name": "r²SCAN+rVV10 on a slab", "program": "dft"}, "notes": ["The cut leaves half of one plane on each side, and a face that ends in a whole plane can have very different values.", "The cut breaks 6.0 In–S (2.45 to 2.68 Å) and 4.3 Zn–S (2.23 to 2.39 Å) bonds per nm², for the two new faces together.", "The slab's two sides differ, so its energy and stress are their means, and any pair of numbers is in the order of the terminations.", "The slab is bare and stoichiometric. A learned potential (PET-OMat) chose its cut."], "caution": "Some of these results are doubtful; see the notes after them.", "values": {"mean_surface_energy_J_per_m2": null, "ionisation_energy_eV": null, "electron_affinity_eV": null}, "structure": {"cell": {"a": 3.864, "c": 45.492}, "sites": [["Zn", "3a", 0, 0, 0], ["Zn", "3a", 0, 0, 0.1691], ["In", "3a", 0, 0, 0.407], ["In", "3a", 0, 0, 0.585], ["S", "3a", 0, 0, 0.0961], ["S", "3a", 0, 0, 0.2233], ["S", "3a", 0, 0, 0.3522], ["S", "3a", 0, 0, 0.4886], ["S", "3a", 0, 0, 0.951]], "relaxed_in": "r²SCAN+rVV10", "starting_structure": "a calculated one from the Materials Project", "slab": {"atoms": 108, "thickness_A": 20.0, "surface_cell": {"a": 7.73, "b": 15.33, "gamma": 97.2}}}, "ground_state": {"method": "r²SCAN+rVV10", "program": "dft", "energy_above_hull_meV_per_atom": 86, "magnetic_order": "none"}, "notes_on_the_results": {"notes": ["As cut, the slab has an electric field inside, from a polar cut or from charge that passes between its sides, and it wasn't relaxed. Another termination of this face needn't have one. Such a field tilts a slab's levels, and makes its energy depend on its thickness. So its figures are unreliable, and none is given as a value.", "The remaining notes are on the crystal's structure and ground state.", "In r²SCAN+rVV10, a gap as narrow as this crystal's is often half the real one, or less."], "on_the_method": {"known_error": "None applies, since it gives no value."}}, "run_times": {"this_property": ["The learned potential PET-OMat, first guess at the structure, which DFT may not use (9 atoms): 9 s on 4 vCPUs (AMD EPYC).", "The learned potential PET-OMat, screening and relaxations of candidate slabs, 5 runs (at most 128 atoms): from 82 s (1 face) to 7.3 min (14 faces) on 16 vCPUs (AMD EPYC), summing to 15 min.", "r²SCAN+rVV10 single point, 3 runs: from 15 s (9 atoms, 192 k-points) to 19 s (9 atoms, 176 k-points) on 4 vCPUs (AMD EPYC), summing to 53 s.", "r²SCAN+rVV10 single point, 26 runs: from 13 s (9 atoms, 208 k-points) to 8.6 min (108 atoms, 28 k-points, cell with vacuum) on 16 vCPUs (AMD EPYC), summing to 50 min.", "r²SCAN+rVV10 relaxation in a fixed cell (36 atoms, 12 k-points, cell with vacuum, 16 steps): 1.8 min on 16 vCPUs (AMD EPYC).", "r²SCAN+rVV10 single point with band energies, 2 runs (9 atoms, bands at 1 k-point): 7 s (121 k-points) and 8 s (100 k-points) on 4 vCPUs (AMD EPYC).", "HSE06 single point with band energies (9 atoms, 100 k-points, bands at 1 k-point): 31 s on 16 vCPUs (Intel Xeon).", "Together these used 18 vCPU-hours.", "These runs were for 7 cuts of its faces together."]}}